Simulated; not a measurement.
{"series": "ScI2*, on the clean faces of conductors", "what_changes": "the face", "about": "These values are gathered from the members' own records, and the series may have further members that aren't given here. A pair of members is compared in the methods that have both. The methods disagree on it if two put it in opposite orders, each by more than any stated margin, and it's otherwise too close to tell if one is within that margin. Signs are counted likewise. A percentage is null where the mean size is within the margin. Agreement between methods doesn't show that they're right.", "quantities": [{"quantity": "the energy of Sc(solid) + 2 HI(g) → ScI2* + H2(g), in eV", "methods_and_checks": ["Plane-wave PAW DFT. rev-vdW-DF2 made the structures and vibrations, from starts that learned potentials proposed, and r²SCAN+rVV10, optB88-vdW and RPBE are single points on those structures. optB88-vdW is close kin to rev-vdW-DF2, so their agreement shows little, and RPBE has no dispersion, so it binds large fragments too weakly. A star marks what is adsorbed. Each fragment is alone in its cell on a clean face, where a film that grows is crowded and rough. Energies are electronic, with no zero-point energy unless they say so. Against 9 binding energies of H, O and small molecules on Ru, Rh and Ir, derived from measurements, the mean absolute error was 0.33 eV (29% of the mean size) in rev-vdW-DF2, 0.49 (43%) in r²SCAN+rVV10, 0.33 (29%) in optB88-vdW and 0.29 (25%) in RPBE. In rev-vdW-DF2, all of them were too strong. RPBE's error is mostly that of NH₃ and two alkanes, which it binds too weakly or not at all. In rev-vdW-DF2, 7 differences between them of over 0.2 eV (0.61 on average) were 25% off, and 100% had the right sign. So rev-vdW-DF2 missed our pass mark (0.2 eV and 25%, with differences under 50% off and 85% right in sign). Trends between faces are barely tested. No measured case had a halogen, a precursor or a large ligand, or was on Mo or a compound. In all 26 whole reactions that were checked against tabulated enthalpies (of metal halides, carbonyls and RuO₄), all four methods put the way from the gaseous precursor to the film too far uphill, by a mean 1.6 to 1.9 eV a molecule (47% to 57% of the mean size). Their spread doesn't show this error, and how it's shared among the steps is unknown."], "members": [{"member": "Al₃Sc(111)", "rev-vdW-DF2": -5.05, "r²SCAN+rVV10": -5.38, "optB88-vdW": -5.2, "RPBE": -4.27}, {"member": "ScSi(010)", "rev-vdW-DF2": -5.05, "r²SCAN+rVV10": -5.54, "optB88-vdW": -5.29, "RPBE": -4.38}], "agreement": {"margin": 0.05, "all methods but RPBE": {"on_each_member's_sign": {"agree": 2, "disagree": 0}, "on_each_pair's_order": {"agree": 0, "disagree": 0, "too_close_to_tell": 1}}, "all methods": {"on_each_member's_sign": {"agree": 2, "disagree": 0}, "on_each_pair's_order": {"agree": 0, "disagree": 0, "too_close_to_tell": 1}}, "r²SCAN+rVV10 against rev-vdW-DF2": {"on_each_member's_sign": {"agree": 2, "disagree": 0}, "on_each_pair's_order": {"agree": 0, "disagree": 0, "too_close_to_tell": 1}, "mean_difference": -0.41, "mean_absolute_difference_as_percent_of_the_mean_size": 8.1, "mean_absolute_difference_in_changes_between_members_as_percent_of_their_mean_size": null}, "optB88-vdW against rev-vdW-DF2": {"on_each_member's_sign": {"agree": 2, "disagree": 0}, "on_each_pair's_order": {"agree": 0, "disagree": 0, "too_close_to_tell": 1}, "mean_difference": -0.195, "mean_absolute_difference_as_percent_of_the_mean_size": 3.9, "mean_absolute_difference_in_changes_between_members_as_percent_of_their_mean_size": null}, "RPBE against rev-vdW-DF2": {"on_each_member's_sign": {"agree": 2, "disagree": 0}, "on_each_pair's_order": {"agree": 0, "disagree": 0, "too_close_to_tell": 1}, "mean_difference": 0.725, "mean_absolute_difference_as_percent_of_the_mean_size": 14.4, "mean_absolute_difference_in_changes_between_members_as_percent_of_their_mean_size": null}}}]}